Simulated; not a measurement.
{"formula": "Ti3VSe6", "space_group": "R-3", "property": "magnetocrystalline anisotropy and orbital moments", "method": {"name": "r²SCAN with spin–orbit coupling, in the projected form, by second variation, summed by tetrahedra", "program": "dft", "known_error": "On 20 ferromagnetic metals in our tests, given their measured structures and orders, it had the measured easy direction for 16 and the anisotropy constant within a factor of two for 10, but another order can reverse its sign. r²SCAN has no unique form for spins that can tilt. On 60 random magnets with small cells, in the DFT code but with smearing, older PAW data and coarser k-meshes, the spin–orbit part in its multicollinear form, which we trust less, differed from the projected form's by a median of 21%, and had the other sign for 6. In the projected form, second variation came within 10% of self-consistent runs for 56 of the 58 of those that had both."}, "notes": ["The anisotropy is for 0 K, and includes the dipolar energy. We haven't tested the orbital moments against measurements.", "An element's sites are numbered as they come in the structure.", "The remaining notes are on the crystal's structure and ground state.", "Without a U, r²SCAN can turn an insulating sulfide or selenide with moments into a metal, as r²SCAN did GaV₄S₈ in our tests, though most such metals had no gap in HSE06 either.", "r²SCAN can give a metal moments that are too large, or that the real one lacks, and can choose the wrong order."], "structure": {"cell": {"a": 6.246, "c": 18.297}, "sites": [["Ti", "3a", 0, 0, 0], ["Ti", "6c", 0, 0, 0.3331], ["V", "3b", 0, 0, 0.5], ["Se", "18f", -0.0006, 0.3345, 0.4168]], "relaxed_in": "r²SCAN", "starting_structure": "a calculated one from the Open Quantum Materials Database"}, "values": {"anisotropy_constant_MJ_per_m3": -0.16, "anisotropy_energy_meV_per_magnetic_atom": -0.21, "easy_plane_at_right_angles_to": "c", "direction_is_clear_of_the_k_point_error": true, "spin_magnetisation_T": 0.06, "orbital_moments_μB": {"spins along c": {"Ti1": -0.007, "Ti2": -0.002, "V": -0.022}, "spins along a": {"Ti1": -0.009, "Ti2": -0.01, "V": -0.012}}}, "ground_state": {"method": "r²SCAN", "program": "dft", "energy_above_hull_meV_per_atom": 1, "magnetic_order": "ferrimagnetic"}, "notes_on_the_results": {"notes": ["Spin–orbit coupling is added to the collinear state by second variation. In r²SCAN the spin moments within atomic spheres are Ti1 −0.48, Ti2 −0.37, V 2.13 μB. The magnetic atoms are taken to be those of V.", "The spins lie in the plane at right angles to c. Along c they cost 0.211 meV per magnetic atom more, so K = −0.164 MJ/m³, to within about 0.007 from the k-points and how they are summed.", "In meV per magnetic atom, the energy along a less that along c is made of −0.175 from spin–orbit coupling in second variation with smearing, −0.017 from removing the smearing and −0.019 from the dipolar fields between the atoms (without a sample's shape). Half the change in each element's spin–orbit energy is Ti −0.012, V +0.016, Se −0.168. That splits what two elements cause together equally between them, and would add up to the first part if second order were exact.", "Orbital moments are means over a site's atoms, projected on orthogonalised (Löwdin) atomic orbitals, in second variation, and positive where parallel to the atom's spin.", "The anisotropy field 2|K|/M would be 6.9 T, but no field, magnetic hardness or energy product is given as a value where μ₀M is under 0.2 T.", "The dipolar part is summed over the spin density of the run without spin–orbit coupling. It leaves out each atom's field on itself, taking an atom to be all the points that lie nearest to it. With touching spheres as the atoms, it would be −0.021 meV per magnetic atom, in place of −0.019.", "In its projected form, r²SCAN sees the spin density only along the direction that is being tested, so a tilt of the spins away from that direction has no exchange field.", "The finest k-mesh has 1,600 points. The directions' energies are summed on it by tetrahedra, which have no smearing but converge more slowly with the k-mesh. The density, the spin and orbital moments and the elements' shares have a Gaussian smearing of 0.1 eV. The PAW data and the cutoff, of 495 eV, are the defaults of the DFT code."]}, "run_times": {"this_property": ["r²SCAN single point (10 atoms, 200 k-points, spin-polarised): 25 s on 4 vCPUs (Intel Xeon).", "NumPy and SciPy, dipolar sum over the spin density: 7 s on 4 vCPUs (Intel Xeon).", "r²SCAN single point with force-theorem magnetic anisotropy, continued from the converged state, 2 runs (10 atoms, 200 k-points, spin-polarised): 70 s and 4.2 min (1,600-point k-mesh for the non-self-consistent bands) on 4 vCPUs (Intel Xeon).", "Together these used 24 vCPU-minutes."]}}